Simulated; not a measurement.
{"formula": "B4C", "space_group": "R-3m", "property": "orbital make-up of the electronic states", "method": {"name": "r²SCAN, with Löwdin's projections of the states", "program": "our DFT code", "known_error": "In our tests on 61 crystals, our DFT code and VASP agreed within 0.05 eV on a centre and 1 point on a share nine times in ten, but another choice of orbitals often changes a share by 10 to 60% of itself, and typically moves a centre by 0.1 eV, or by 0.3 for an early metal's d and 0.7 for a metal's p."}, "notes": ["Our DFT code projects the states on free atoms' orbitals, made orthogonal by Löwdin's method, and our own script averages over energy, so counts and shares are approximate.", "A shell's centre is the mean energy of the middle 80% of its filled states, over all its element's atoms, and its marks are the means around their 10% and 90% points. Its count includes its share of the bonds, so a formally empty shell has one too.", "Energies are from the valence-band top, and states are counted down to −17 eV. A shell may have gaps between its marks, so its centre is a mean and needn't be a level. Weight in a distant band can pull a mark far out, and the centre too.", "The shares of the highest filled and the lowest empty state are means over any states that are degenerate with them. Those within 0.3 eV can differ, since a flatter band nearby can outweigh that state.", "The rest of the states lies in shells that aren't named, such as most elements' outer s, or in no orbital, as between the atoms.", "The remaining notes are on the crystal's structure and ground state.", "A real form can lie above another if it is made at high pressure or temperature. DFT can also misrank two forms, as r²SCAN puts rutile above anatase, and hcp Co above bcc.", "The gap in r²SCAN is typically 20 to 30% too narrow, by our tests."], "values": {"filled_shells": {"B 2p": {"electrons_per_atom": 2.3, "centre_eV": -4.52, "lower_mark_eV": -11.1, "upper_mark_eV": -1.0}, "C 2p": {"electrons_per_atom": 2.9, "centre_eV": -6.34, "lower_mark_eV": -12.6, "upper_mark_eV": -2.4}}, "shares_within_0.3_eV_of_the_valence_band_top_percent": {"B 2p": 92, "C 2p": 1, "the rest": 7}, "shares_within_0.3_eV_of_the_conduction_band_bottom_percent": {"C 2p": 55, "B 2p": 33, "the rest": 13}, "shares_of_the_highest_filled_state_percent": {"B 2p": 94, "C 2p": 1, "the rest": 5}, "shares_of_the_lowest_empty_state_percent": {"C 2p": 54, "B 2p": 33, "the rest": 13}}, "structure": {"cell": {"a": 5.632, "c": 12.076}, "sites": [["B", "18h", 0.1079, 0.8921, 0.3861], ["B", "18h", 0.166, 0.834, 0.1404], ["C", "3a", 0, 0, 0], ["C", "6c", 0, 0, 0.1098]], "relaxed_in": "r²SCAN", "starting_structure": "a calculated one from the Alexandria database"}, "ground_state": {"method": "r²SCAN", "program": "our DFT code", "energy_above_hull_meV_per_atom": 78, "magnetic_order": "none"}, "notes_on_the_results": {"notes": ["The remaining notes are on the crystal's structure and ground state.", "The crystal lies 78 meV per atom above another structure of this formula, one from the Materials Project in space group Cm."]}, "run_times": {"this_property": ["Our DFT code, r²SCAN single point with density of states (15 atoms, 6×6×6 k-mesh, 12×12×12 k-mesh for the density of states): 7 s on 16 vCPUs (AMD EPYC)."]}}